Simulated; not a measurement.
{"formula": "CaMgSbI", "space_group": "R-3m", "property": "band gap", "method": {"name": "HSE06, without phonons or spin–orbit coupling, but for the values that name the coupling", "program": "dft", "known_error": "In our tests on 150 semiconductors to which it gave 1 to 4 eV, HSE06 missed the measured gap by 0.3 eV on average, and was up to about 1 eV too narrow in ionic ones."}, "notes": ["The change that spin–orbit coupling makes to the gap is from HSE06 made self-consistent with it.", "In our tests on 16 gaps under 4 eV, HSE06 with the coupling was 0.2 eV narrower than measured on average, and it can be 1 eV narrower in an ionic crystal.", "Coordinates of k are in the reciprocal axes of the conventional cell."], "values": {"band_gap_eV": 2.07, "gap_type": "indirect", "valence_top_at": "Γ", "conduction_bottom_at": "zone-boundary point k = (0, 0.5, 1)", "least_direct_gap_eV": 2.75, "least_direct_gap_at": "Γ", "band_gap_with_spin_orbit_eV": 1.85, "least_direct_gap_with_spin_orbit_eV": 2.53}, "structure": {"cell": {"a": 4.604, "c": 43.21}, "sites": [["Ca", "6c", 0, 0, 0.088], ["Mg", "6c", 0, 0, 0.3106], ["Sb", "6c", 0, 0, 0.378], ["I", "6c", 0, 0, 0.2061]], "relaxed_in": "r²SCAN+rVV10", "starting_structure": "a calculated one from the Alexandria database"}, "ground_state": {"method": "r²SCAN+rVV10", "program": "dft", "energy_above_hull_meV_per_atom": 7, "band_gap_eV": 1.83, "band_gap_with_spin_orbit_eV": 1.63, "magnetic_order": "none"}, "run_times": {"this_property": ["HSE06 single point with band energies (8 atoms, 49 k-points, bands at 3 k-points): 19 s on 16 vCPUs (AMD EPYC).", "HSE06 single point (8 atoms, 16 k-points): 6 s on 16 vCPUs (AMD EPYC).", "HSE06+SOC single point (8 atoms, 16 k-points): 24 s on 16 vCPUs (AMD EPYC).", "Together these used 13 vCPU-minutes."]}}